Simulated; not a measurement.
{"property": "adsorption energy", "adsorbate": "WCl6", "adsorbate_name": "tungsten hexachloride", "adsorbate_formula": "Cl6W", "surface": "Ru(0001), with a full layer of H in fcc hollows", "series": ["Adsorption of compounds of W on Ru(0001), with a full layer of H in fcc hollows, changing the ligands", "Adsorption of WCl6 on Ru(0001), changing how the surface is ended"], "definition": "The energy of the slab with one adsorbate, less those of the relaxed clean slab and the free adsorbate, so that a negative one means binding. It has no zero-point, thermal or spin–orbit term.", "method": "Plane-wave PAW DFT, with a dipole correction and Gaussian smearing of 0.2 eV, extrapolated to none. r²SCAN+rVV10 relaxed the slabs at a cutoff of 570 eV with a shifted 2×2 mesh, and their energies are single points with a shifted 3×3 mesh. rev-vdW-DF2 and vdW-DF2 each relaxed the lowest structure and its references again, with no search of its own (so a looser form may be lower in it) and with the slab scaled to its own lattice, at 510 eV (570 for vdW-DF2). The free adsorbate is in a box, at Γ with 0.01 eV of smearing. The DFT code's cutoffs are the middle of a smooth edge, and its single points have its search for lower electronic states. The slab's runs have no spin, and that with the adsorbate was tested for a magnetic state.", "slab": "The slab was cut from the bulk crystal, with 4 atomic layers. The lowest 2 are held at the bulk's places. Its cell has 64 Ru and 16 H, and one adsorbate on one side, which is 0.99 per nm².", "search": "The learned potential PET-MAD with D3 and another learned potential proposed poses from 240 starts and 48 further moves. DFT took a few steps in 10 trials, and went on to relax 3. The search was for the whole molecule, and didn't look for its reactions, whose products may lie much lower. Starts were put in contact, so a barrier may lie between the gas and a structure here.", "known_errors": "This sort of face wasn't checked against measurements. On others r²SCAN+rVV10 mostly bound small adsorbates too strongly, with mean errors of 23% for atoms, radicals and CO on bare metals, 31% for other molecules there and 41% on bare conducting compounds. Against the RPA on its own structures, on Cu, Ru, Mo and TiN, r²SCAN+rVV10 bound molecules more strongly by 0.42 eV on average (44%, in 38 cases), and atoms and radicals by 0.45 eV (12%, in 17). rev-vdW-DF2 did so by 21% and 13%. In 70 random cases, two searches that were at least as thorough as this one differed by over 0.05 eV in five (by up to 1.2 eV, or about 50%), and in a sixth only one of them found a minimum with the molecule whole. So a lower structure is missed in a few per cent or more. In 25 cases, 1.3 to 2 times the area moved the energy by 0.02 eV on average (1%), and 0.19 at most. On ten metallic faces two more held layers moved CO's and O's energies by 0.06 eV on average (2%), and by 0.13 at most.", "adsorption_energy_eV": {"r²SCAN+rVV10": -0.79, "rev-vdW-DF2": -0.66, "vdW-DF2": -0.65}, "log10_of_the_desorption_rate_per_s": {"about": "Only an estimate, which takes the binding energy for the barrier. Its prefactor of 1e16 per second is assumed, and could be off by two or three powers of ten. Each 0.1 eV of error in the energy is about another, and r²SCAN+rVV10 mostly binds too strongly, so the true rate is probably higher, and may lie outside the range. A reaction may come first.", "150 °C": {"r²SCAN+rVV10": 7, "range_over_the_functionals": [7, 8]}, "300 °C": {"r²SCAN+rVV10": 9, "range_over_the_functionals": [9, 10]}}, "in_r²SCAN+rVV10": {"geometry": {"about": "A bond here is a distance within 0.4 Å of the sum of two covalent radii, or 0.3 Å with H.", "binding": "No atom of it is within bonding distance of the surface, and it has no ordinary hydrogen bond.", "pair_that_comes_nearest_to_a_bond_ang": {"adsorbate Cl to surface Ru": 3.45}, "height_of_its_lowest_Cl_over_the_outermost_Ru_ang": 3.44, "its_most_changed_bonds_free_and_adsorbed_ang": {"W–Cl": [[2.291, 2.318], [2.291, 2.318], [2.291, 2.317], [2.291, 2.287]]}, "largest_move_in_the_slab_but_for_H_ang": {"Ru": 0.01}, "shortest_distance_to_its_periodic_images_ang": 7.52}, "parts_of_the_energy_eV": {"straining_the_slab": 0.02, "straining_the_adsorbate": 0.02, "joining_the_two_in_those_shapes": -0.83}, "rVV10's_term_within_the_whole_eV": -0.51, "bader_charges_e": {"net_on_the_adsorbate's_atoms": -0.3}, "dipole_of_the_free_adsorbate_debye": 0.0, "work_function_clean_and_covered_eV": [5.08, 5.87], "d_band_centre_of_the_clean_site_from_the_fermi_level_eV": {"Ru": -1.82}, "other_relaxed_structures": [{"binding": "1 of its Cl is bonded to 3 Ru of the surface, in a hollow with no atom of the next layer beneath it. Within the slab 3 Ru–H bonds opened and 1 Ru–H bond formed.", "closest_bonds": ["adsorbate Cl (which had bonds to 1 W) to surface Ru (which had 3 H among its neighbours), 2.54 Å", "adsorbate Cl (which had bonds to 1 W) to surface Ru (which had 3 H among its neighbours), 2.57 Å"]}], "structure": {"about": "In Å, from the slab's nearest atom, with z along the outward normal.", "cell_ang": [[10.788, 0.0, 0.0], [-5.394, 9.343, 0.0], [0.0, 0.0, 28.0]], "adsorbate": ["W -2.73 1.58 3.80", "Cl -1.11 0.66 2.43", "Cl -4.37 2.51 5.10", "Cl -4.35 0.64 2.44", "Cl -2.75 3.46 2.44", "Cl -2.72 -0.30 5.10", "Cl -1.11 2.54 5.09"], "nearest_atoms_of_the_slab": ["H 0.00 0.00 0.00", "H -2.74 4.75 0.00", "H -5.48 0.00 0.00", "H -2.74 0.00 0.02", "H -1.37 2.37 0.02", "H -4.11 2.37 0.02", "Ru -1.39 0.80 -1.00", "Ru -4.09 0.80 -1.00", "Ru -2.74 3.14 -1.00", "H 1.30 2.36 0.03", "H -4.09 -2.31 0.03", "H -5.43 4.69 0.03", "H -0.05 4.69 0.03", "H -1.39 -2.31 0.03", "H -6.78 2.36 0.03"]}}, "as_the_other_functionals_relaxed_it": {"rev-vdW-DF2": {"lattice_longer_by_percent": 0.5, "distance_from_its_Cl_to_Ru_ang": 3.48}, "vdW-DF2": {"lattice_longer_by_percent": 3.6, "distance_from_its_Cl_to_Ru_ang": 3.69}}, "orbital_levels_from_the_vacuum_eV": {"about": "An empty level within 1.2 eV of the vacuum is left out.", "r²SCAN+rVV10": {"free_adsorbate": {"highest_filled": -8.13, "lowest_empty": -5.73}}}, "runs_below": "They are those on the slab with its adsorbate, and any that ran out of memory. The references' had like inputs, and are left out with their warnings. The first steps were stopped after six on purpose, which the DFT code can call a failure.", "run_times": ["relaxations with a learned potential, and not DFT (87 atoms): 30 s on one shared H100.", "search for poses with the learned potential PET-MAD-S 1.6.0 and D3 (87 atoms): 778 s on 16 vCPUs (Intel Xeon).", "r²SCAN+rVV10 first steps from several poses in the DFT code, 3 runs (87 atoms): 449 to 1,377 s each on 8 vCPUs (AMD EPYC, Intel Xeon).", "r²SCAN+rVV10 relaxation (87 atoms): 379 s on 8 vCPUs (AMD EPYC).", "r²SCAN+rVV10 single point (87 atoms): 1,158 s on 16 vCPUs (AMD EPYC).", "r²SCAN+rVV10 single point, 2 runs (87 atoms): 541 to 1,543 s each on 8 vCPUs (Intel Xeon).", "rev-vdW-DF2 relaxation (87 atoms): 209 s on 8 vCPUs (AMD EPYC).", "rev-vdW-DF2 single point (87 atoms): 164 s on 8 vCPUs (Intel Xeon).", "vdW-DF2 relaxation (87 atoms): 433 s on 8 vCPUs (Intel Xeon).", "vdW-DF2 single point (87 atoms): 105 s on 8 vCPUs (AMD EPYC)."]}